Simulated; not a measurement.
{"formula": "K2MoO2S2", "space_group": "C2/c", "property": "electronic permittivity and Born charges", "method": {"name": "HSE06 perturbation theory, with the ions held, on the structure from r²SCAN+rVV10", "program": "dft", "known_error": "In our tests of HSE06 on 19 crystals without moments, the electronic permittivity was typically 2% from the measured one, and at worst 35% too low."}, "notes": ["The indices and the reflectance, at normal incidence, hold well below the gap and above the vibrations, and the polarisability is by Clausius and Mossotti's relation. A single permittivity is a mean over directions, and the single index and the reflectance follow from the mean electronic permittivity. The principal indices are listed lowest first, and the birefringence is their spread.", "Tensors have x along a and y in the plane of a and b, and a Born tensor is that of the atom at its site's listed position, with a row for each direction of the field.", "The structure's stability wasn't tested in HSE06.", "The remaining notes are on the crystal's structure and ground state.", "The gap in r²SCAN+rVV10 is typically 20 to 30% too narrow, by our tests."], "structure": {"cell": {"a": 10.937, "b": 7.058, "c": 9.467, "beta": 120.68}, "sites": [["K", "8f", 0.2066, 0.0541, 0.3345], ["Mo", "4e", 0, 0.5731, 0.25], ["O", "8f", 0.1537, 0.4344, 0.3295], ["S", "8f", 0.0168, 0.24, 0.9475]], "relaxed_in": "r²SCAN+rVV10", "starting_structure": "a calculated one from the Materials Project"}, "values": {"electronic_permittivity": 3.41, "refractive_index": 1.85, "principal_refractive_indices": [1.702, 1.801, 2.021], "birefringence": 0.32, "reflectance_below_the_gap": 0.088, "electronic_polarisability_Å3_per_formula_unit": 16.7, "electronic_permittivity_tensor": [[3.14, 0, -0.48], [0, 3.24, 0], [-0.48, 0, 3.84]], "born_charges_e": [{"site": "K", "mean": 1.26, "tensor": [[1.27, 0, 0.06], [0.11, 1.27, -0.22], [0.05, -0.22, 1.25]]}, {"site": "Mo", "mean": 3.24, "tensor": [[3.08, 0, -0.59], [0, 2.79, 0], [-0.59, 0, 3.85]]}, {"site": "O", "mean": -1.54, "tensor": [[-1.83, 0.97, -0.38], [1.14, -1.56, 0.55], [-0.34, 0.32, -1.22]]}, {"site": "S", "mean": -1.34, "tensor": [[-0.98, -0.44, 0.62], [-0.24, -1.11, 0.48], [0.59, 0.94, -1.94]]}]}, "ground_state": {"method": "r²SCAN+rVV10", "program": "dft", "energy_above_hull_meV_per_atom": 0, "magnetic_order": "none"}, "run_times": {"this_property": ["HSE06 single point (14 atoms, 16 k-points): 12 s on 16 vCPUs (Intel Xeon).", "HSE06 DFPT permittivity and Born charges with their ground state (14 atoms, 16 k-points, further k-points of its own for the field's response): 1.7 min on 16 vCPUs (Intel Xeon).", "Together these used 31 vCPU-minutes."]}}